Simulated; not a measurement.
{"material": "AuSn₄ with Pt on 1 of 4 Au sites and In on 6 of 16 Sn sites", "family": "alloyed compounds of solder joints and wire bonds", "design": {"compound": "AuSn4", "pad_additive": "Pt", "pad_percent": 10, "solder_additive": "In", "solder_percent": 40}, "formula": "Au3PtSn10In6", "started_from": "a measured structure of the plain compound (Journal of the Less Common Metals, 1984; Crystallography Open Database 1510307)", "space_group_of_that_start": "Aea2", "method": "r²SCAN, at 0 K, with the cell and atoms relaxed and without spin–orbit coupling", "check_against_measurements": {"summary": "For plain compounds the change of volume passed its check against diffraction, where differences between two missed by 1.6 percentage points (root mean square, 106 crystals), or 2.1 for those of Fe and Co (19). So did an additive's effect on it in alloys without Fe or Co, missing by 0.8 in 10 series. The heat was compared with calorimetry on 52 crystals, and on 11 additions, whose effects it missed by 3.7 kJ for each mole of atoms, against a bar of 2.5, and the energy above rivals is unchecked.", "properties": {"change of volume": {"bar": "missed, with an error in an additive's effect of 1.01 percentage points in alloys with Fe or Co, the only ones that missed, against a bar of 1 and 1.7 for predicting no change", "least_change_taken_as_resolved": "2.2 percentage points"}, "heat of reaction": {"bar": "missed, with an error in a change of 11 kJ for each mole of atoms, against a bar of 8 and 27 for predicting no change", "least_change_taken_as_resolved": "11.1 kJ/mol of atoms"}}}, "warnings": "The compound is in the lowest of the ordered structures that were tried, which isn't always the one that is known, and it may form only when hot or under pressure. Most measured compounds of Cu, Ni, Fe and Co give out more heat than is calculated, so a positive heat needn't mean that one doesn't form. The rivals are the elements and a list of binary compounds, calculated in the same way, with no solid solutions or ternary compounds. Phonons aren't tested.", "volume_change_on_forming_from_the_solid_elements_percent": -1.32, "heat_of_formation_kJ_per_mole_of_atoms": -16.69, "energy_above_its_rivals_kJ_per_mole_of_atoms": 4.61, "rivals_lowest_mixture_by_shares_of_the_atoms": {"Sn": 0.3, "AuIn2": 0.45, "PtSn4": 0.25}, "largest_move_of_an_atom_on_relaxing_angstrom": 0.13, "largest_strain_of_the_cells_shape_percent": 0.7, "passes_the_test_of_stability": true, "test_of_stability": "On relaxing, no atom moves by over 0.6 Å and the cell's shape strains by at most 12%. The crystal also lies at most 5 kJ for each mole of atoms above its rivals, or, if the compound without additives already lies above its own rivals, at most 5 kJ more than that.", "volume_cubic_angstrom_per_atom": 24.729, "density_g_per_cm3": 8.938, "structure_before_relaxing": {"cell_angstrom": [[6.6837, 0.0, 0.0], [3.1617, 8.6301, 0.0], [3.1617, -1.1523, 8.5528]], "symbols": ["Au", "Au", "In", "In", "Sn", "In", "In", "Sn", "Sn", "In", "Au", "Pt", "Sn", "In", "Sn", "Sn", "Sn", "Sn", "Sn", "Sn"], "fractional_positions": [[0.0, 0.0, 0.0], [0.0, 0.5, -0.0], [0.2416, 0.1913, 0.0274], [0.2416, 0.6879, 0.8518], [0.2416, 0.5274, 0.1913], [0.2416, 0.3518, 0.6879], [0.7182, 0.48695, 0.31815], [0.7182, 0.65395, 0.82275], [0.7182, 0.31815, 0.98695], [0.7182, 0.82275, 0.15395], [0.0, 0.5, 0.5], [0.0, -0.0, 0.5], [0.2416, 0.6913, 0.5274], [0.2416, 0.1879, 0.3518], [0.2416, 0.0274, 0.6913], [0.2416, 0.8518, 0.1879], [0.7182, 0.98695, 0.81815], [0.7182, 0.15395, 0.32275], [0.7182, 0.81815, 0.48695], [0.7182, 0.32275, 0.65395]]}, "structure_after_relaxing": {"cell_angstrom": [[6.7084, 0.0154, -0.0107], [3.1932, 8.6441, 0.0352], [3.1571, -1.106, 8.5259]], "symbols": ["Au", "Au", "In", "In", "Sn", "In", "In", "Sn", "Sn", "In", "Au", "Pt", "Sn", "In", "Sn", "Sn", "Sn", "Sn", "Sn", "Sn"], "fractional_positions": [[-0.02087, 0.0051, 0.00547], [-0.01377, 0.50569, 0.00192], [0.25218, 0.18876, 0.01812], [0.2468, 0.68903, 0.85361], [0.23837, 0.52352, 0.18934], [0.25221, 0.35255, 0.68675], [0.71815, 0.48573, 0.31894], [0.72471, 0.6536, 0.81847], [0.72779, 0.32325, 0.98376], [0.72184, 0.81949, 0.15433], [-0.0159, 0.50659, 0.50589], [-0.01977, 0.00092, 0.50706], [0.24134, 0.69479, 0.52131], [0.24109, 0.18424, 0.35984], [0.23473, 0.02115, 0.68696], [0.23931, 0.86151, 0.19631], [0.72747, 0.98184, 0.81439], [0.72418, 0.14604, 0.3243], [0.72243, 0.82546, 0.48782], [0.73615, 0.31114, 0.64581]]}, "additives_sites": "One ordered arrangement, the lowest that the learned potential PET-MAD found on relaxing candidates. It also gave the starting volume.", "run_times": ["search of arrangements with the learned potential PET-MAD (20 atoms): 99 s on 16 vCPUs (AMD EPYC).", "r²SCAN relaxation of the cell, 2 runs (20 atoms): 248 to 1,683 s each on 16 vCPUs (AMD EPYC, Intel Xeon).", "r²SCAN bands in the DFT code (20 atoms): 127 s on 16 vCPUs (AMD EPYC)."]}